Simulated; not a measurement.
{"formula": "ZrSe", "space_group": "P-6m2", "property": "phonon-limited electrical resistivity", "method": {"name": "An attempt at harmonic phonons and their coupling to the electrons by linear response in r²SCAN, without spin–orbit coupling, and then at the Boltzmann equation, whose result our own script scales to the converged plasma energy", "program": "dft"}, "notes": ["The DFT code relaxed the crystal again in r²SCAN, where its volume is the same. Linear response gave its harmonic phonons and their coupling to the electrons, on a mesh that stands for a supercell 14 Å wide. The electrons' smearing of 0.4 eV, with which the phonons were calculated, can hide a weak charge-density wave. For the sums over the Fermi surface, the phonons and their coupling were interpolated onto a much denser mesh."], "caution": "Some of these results are doubtful; see the notes after them.", "values": {"resistivity_300K_microohm_cm": null}, "structure": {"cell": {"a": 3.579, "c": 3.627}, "sites": [["Zr", "1a", 0, 0, 0], ["Se", "1d", "1/3", "2/3", 0.5]], "relaxed_in": "r²SCAN", "starting_structure": "a calculated one from the Materials Project"}, "ground_state": {"method": "r²SCAN", "program": "dft", "energy_above_hull_meV_per_atom": 0, "magnetic_order": "none"}, "notes_on_the_results": {"notes": ["No value is given. It is a semimetal or a poor metal, with a plasma energy of 1.0 eV in r²SCAN, whose few carriers depend too much on the functional and the mesh.", "The run's numbers follow all the same. They may be far off.", "By the Boltzmann equation, phonons give a perfect crystal 34.6 μΩ cm at 300 K, as the inverse of its mean conductivity. It is 47.3 in the plane of a and b, and 22.5 along c.", "Carriers, in r²SCAN: a plasma energy of 1.02 eV, 0.08 states per eV per atom at the Fermi level, and a root mean square speed of 0.31 × 10⁶ m/s. The plasma energy is a root mean square over directions. It is 0.943 in the plane of a and b, and 1.15 along c.", "Scattering: λ = 0.04, and λ_tr = 0.04 with each collision counted by how much it turns the current. Half of λ_tr comes from phonons under 21.1 meV. The lifetime, by Drude's formula, is 137 fs.", "In μΩ cm, the resistivity is 1207 λ_tr over the square of the plasma energy in eV, times 0.95 for how fully 300 K excites the phonons, and times 0.88 for the rest: the current favours the states that scatter least, and the bands change within kT of the Fermi level. With only the temperature and the phonons' excitation changed, as in Ziman's formula, it rises by 0.370% per K at 300 K, and falls to 4.83 μΩ cm at 77 K, where that formula errs high. Half of the resistivity at 77 K comes from phonons under 17.1 meV.", "The mean free path, weighted by the current, is 63.0 nm. A square wire 8 nm wide along c, the best of three directions at right angles, would have 110 μΩ cm, if its walls scatter every electron diffusely. Wires in other directions may differ: in our two tests on cubic metals, they gave up to 7% more in NiAl, and about twice as much in ReO₃.", "By Drude's formula, the resistivity is scaled from the plasma energy on the Fermi surface's mesh to the converged one. The mean free path isn't scaled, and its change with the mesh isn't given. With an eighth of the points on the mesh for the Fermi surface, the resistivity comes out 7% lower, and changes by up to 8% along single directions, and the wire's differs by 1%. That is usually mostly the coarser mesh's own error, and no error bar. The full mesh's density of states is within 3% of the converged one. The phonons' own mesh wasn't refined."], "on_the_method": {"known_error": "In our tests it gave 0.35 to 1.6 times the measured resistivities of 37 compounds, and typically 0.85 times. Those runs had passed the checks that this one failed."}}, "run_times": {"this_property": ["r²SCAN single point (2 atoms, 7×7×7 k-mesh): 3 s on 4 vCPUs (Intel Xeon 6975P-C).", "r²SCAN relaxation (2 atoms, 14×14×14 k-mesh, 2 steps): 12 s on 4 vCPUs (Intel Xeon 6975P-C).", "r²SCAN relaxation (2 atoms, 6,498 k-points, 2 steps): 5 s on 16 vCPUs (AMD EPYC).", "r²SCAN DFPT electron–phonon coupling with its ground state, Boltzmann resistivity and Eliashberg equations (2 atoms, 12×12×12 k-mesh, 4×4×4 q-mesh, 28×28×28 fine k- and q-mesh): 8.8 min on 16 vCPUs (Intel Xeon).", "Together these used 2.4 vCPU-hours."]}}